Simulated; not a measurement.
{"formula": "RaMnAm2S5", "space_group": "I4/mcm", "property": "magnetic ground state among collinear orders", "method": {"name": "r²SCAN", "program": "dft", "known_error": "On compounds of Ce, Yb and the actinides in our tests, it told rightly whether a magnet has a net moment or is an antiferromagnet in 29 of 41, and gave moments to 30 of 43 that have no magnetic order."}, "notes": ["The moments are spins alone, and a site's is that within a sphere whose radius is about 0.4 of its atom's shortest bond.", "A label such as S1 counts that element's sites, in the structure's order.", "The values with spin–orbit coupling rest on a further run, with no atom moved and the spins started along c. All the others leave it out.", "The polarisation is averaged over about 0.1 eV.", "Nearly all the compounds of Am and Ra from which the hull is built are copies of like elements' compounds, so a missing competing phase is likelier than usual.", "A partly filled 5f shell has several states in r²SCAN, and a calculation can end in one that is up to 0.1 eV per atom above the lowest, with another gap and another ranking of the magnetic orders. In our tests against measurement, r²SCAN bound trivalent americium too weakly, by about 0.8 eV for each Am atom, and tetravalent by 0.4. So it can make americium divalent where it really isn't.", "The moments on americium are the spins alone, without the orbital moment. In trivalent americium, the usual kind, the orbital moment cancels the spin, so americium may really have no moment.", "Without a U, r²SCAN can turn an insulating sulfide or selenide with moments into a metal, as r²SCAN did GaV₄S₈ in our tests, though most such metals had no gap in HSE06 either.", "r²SCAN can give a metal moments that are too large, or that the real one lacks, and can choose the wrong order."], "caution": "Some of these results are doubtful; see the notes after them.", "structure": {"cell": {"a": 7.884, "c": 13.819}, "sites": [["Ra", "4a", 0, 0, 0.25], ["Mn", "4b", 0, 0.5, 0.25], ["Am", "8h", 0.1644, 0.6644, 0], ["S", "4c", 0, 0, 0], ["S", "16l", 0.1486, 0.6486, 0.3669]], "relaxed_in": "r²SCAN", "starting_structure": "a guess, made by putting other elements into another crystal's structure, with its cell estimated from like compounds, by learned potentials and a fit to DFT's volumes"}, "values": {"magnetic_order": "ferromagnetic", "kind_of_order_is_decided_in_this_method": true, "net_moment_μB_per_formula_unit": 17.0, "magnetisation_T": 0.92, "site_moments_μB": {"Mn": 3.85, "Am": 6.02, "S1": -0.15, "S2": -0.04}, "spin_polarisation_at_fermi_level_percent": 100, "whole_band_gap_of_the_insulating_spin_eV": 2.15, "with_spin_orbit": {"sizes_of_spin_moments_μB": {"Mn": 3.87, "Am": 5.79}, "net_spin_moment_μB_per_formula_unit": 16.69}, "without_it_on_the_same_k_points": {"sizes_of_spin_moments_μB": {"Mn": 3.85, "Am": 6.02}, "net_spin_moment_μB_per_formula_unit": 17.0}, "list_of_orders": [{"order": "parallel spins", "energy_meV_per_magnetic_atom": 0}, {"order": "spins opposed in none of the Am–Am pairs at 3.66 Å, half of the Am–Mn pairs at 3.91 Å, half at 5.09 Å, all of the Mn–Mn pairs at 5.57 Å and none of the Am–Am pairs at 5.89 Å", "energy_meV_per_magnetic_atom": 25}, {"order": "spins opposed in none of the Am–Am pairs at 3.66 Å, half of the Am–Mn pairs at 3.91 Å, half at 5.09 Å, none of the Mn–Mn pairs at 5.57 Å and none of the Am–Am pairs at 5.89 Å", "energy_meV_per_magnetic_atom": 29}, {"order": "Am opposed to Mn (spins opposed in none of the Am–Am pairs at 3.66 Å, all of the Am–Mn pairs at 3.91 Å, all at 5.09 Å, none of the Mn–Mn pairs at 5.57 Å and none of the Am–Am pairs at 5.89 Å)", "energy_meV_per_magnetic_atom": 76}, {"order": "spins opposed in none of the Am–Am pairs at 3.66 Å, half of the Am–Mn pairs at 3.91 Å, all at 5.09 Å, half of the Mn–Mn pairs at 5.57 Å and all of the Am–Am pairs at 5.89 Å", "energy_meV_per_magnetic_atom": 78}]}, "ground_state": {"method": "r²SCAN", "program": "dft", "energy_above_hull_meV_per_atom": 24}, "notes_on_the_results": {"notes": ["By their coarse meshes of k-points, the list's energies can be several meV off.", "The pairs that S bridges at over 140° are Am–S–Mn at 5.09 Å (177°); and Am–S–Am at 5.89 Å (180°).", "This is the lowest state found from 15 collinear starts. The list's distances and energies, per Mn or Am atom, are from rougher runs with fewer k-points, on the structure relaxed from parallel spins. With the two compared states relaxed and with the full k-points, the best other state lies 17.2 meV per Mn or Am atom higher. The list leaves out further states, from +43 up.", "It is a half-metal, with its gap in the minority spin. r²SCAN puts the filled 5f levels of americium too high and the empty ones too low, which can close a gap, and then makes its magnetic order and spin polarisation unreliable."]}}